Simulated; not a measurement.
{"formula": "La2YScS4", "space_group": "P2/m", "property": "plasma frequency and Fermi velocity", "method": {"name": "r²SCAN", "program": "The DFT code and BoltzTraP2 26.3.1", "known_error": "In our tests on 28 metals, its plasma frequencies missed the measured ones by 13% in the median and were mostly too high, most of all in the magnets Fe and FeSn, at 1.7 and 2.6 times the measured."}, "notes": ["BoltzTraP2 interpolated the bands from 6488 irreducible k-points. The sums over the Fermi surface are at 300 K, without spin–orbit coupling. The plasma frequency is Drude's, unscreened. All electrons are taken to have one mean free path λ, which isn't calculated. Correlations that make electrons heavier are left out."], "structure": {"cell": {"a": 6.804, "b": 3.929, "c": 7.052, "beta": 108.67}, "sites": [["La", "1a", 0, 0, 0], ["La", "1e", 0.5, 0.5, 0], ["Y", "1f", 0, 0.5, 0.5], ["Sc", "1g", 0.5, 0, 0.5], ["S", "2m", 0.2491, 0, 0.7228], ["S", "2n", 0.2686, 0.5, 0.2819]], "relaxed_in": "r²SCAN", "starting_structure": "a calculated one from the Alexandria database"}, "values": {"plasma_frequency_eV": 5.05, "rms_fermi_velocity_1e5_m_per_s": 6.9, "resistivity_times_mean_free_path_1e-16_ohm_m2": 14.0, "lowest_plasma_frequency_eV": 4.93, "highest_plasma_frequency_eV": 5.24, "resistivity_times_mean_free_path_along_best_axis_1e-16_ohm_m2": 12.9, "resistivity_times_mean_free_path_along_worst_axis_1e-16_ohm_m2": 14.8}, "ground_state": {"method": "r²SCAN", "program": "dft", "energy_above_hull_meV_per_atom": 31, "magnetic_order": "none"}, "notes_on_the_results": {"notes": ["The plasma frequency is 5.24 eV at 9° from the normal to the ab plane, 4.96 at 9° from a and 4.93 along b, with a root mean square of 5.05. On their own k-mesh, these sums have 0.46 states per eV and atom at the Fermi level.", "The resistivity times λ is 12.9 × 10⁻¹⁶ Ω m² at 7° from the normal to the ab plane, 14.4 at 7° from a and 14.8 along b, with a harmonic mean of 14.0."]}, "run_times": {"this_property": ["r²SCAN single point with band energies, 12 runs (8 atoms, 250 k-points): from 11 s (bands at 320 k-points) to 35 s (bands at 2,163 k-points) on 16 vCPUs (AMD EPYC), summing to 3.8 min.", "BoltzTraP2, band interpolation and Boltzmann transport, 4 runs (8 atoms, 5 bands): from 6 s (113 irreducible k-points) to 34 s (2,358 irreducible k-points) on 4 vCPUs (AMD EPYC), summing to 54 s.", "BoltzTraP2, band interpolation and Boltzmann transport (8 atoms, 5 bands, 6,488 irreducible k-points): 87 s on 32 vCPUs (Intel Xeon).", "Together these used 1.9 vCPU-hours."]}}